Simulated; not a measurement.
{"material": "FeCo₂Al on AlN(000-1)", "family": "contacts to nitride semiconductors", "design": {"semiconductor": "AlN", "face": "(000-1)", "contact": "FeCo2Al"}, "name": "FeCo₂Al on AlN(000-1)", "semiconductor": "AlN", "semiconductor_face": "(000-1)", "contact": "FeCo2Al", "contact_structure": "Heusler type", "contact_space_group": "Fm-3m", "spin": "parallel moments", "terminating_element": null, "segregated_element": null, "method": "Periodic cells of alternating semiconductor and contact, each with two interfaces and its own orientation of the contact, which takes the strain. The learned potential PET-MAD chose each cell's endings and arrangement. Our DFT code then relaxed all but the semiconductor's middle in r²SCAN (PAW, 480 eV). A barrier joins r²SCAN's Fermi level to the bulk's HSE06 band edges through the electrostatic potential in that middle, with spin–orbit coupling in the valence edge. It is the named face's, and the interface energy is the mean of that face's and the opposite one's. The interface energy is against the bulk semiconductor and the strained contact, whose strain energy is the learned potential's, at the chemical potentials given, which are in the middle of any range that is left free, and against the pure element for any added atoms. That with no reservoir has each cell at the potentials that favour it least, of those that the two crystals allow. A relaxation has settled once its forces are under 0.12 eV/Å and the next step promises under 0.03 eV, or once they are under 0.35 eV/Å and two steps have gained under 0.03 eV.", "check_against_measurements": {"summary": "This method failed its comparison with measurements on such contacts. Against published electron barriers of 13 contacts on GaN and AlN, it was 1.16 eV off (root mean square), though studies of n-type and p-type layers differ by more than that among themselves. Within one study, the difference between two contacts was 1.00 eV off, which is worse than the 0.42 eV of predicting none. AlGaN₂, BN, most compounds and interface energies are unchecked. That comparison came before the search was made to favour stoichiometric faces, and a rerun of most of its cases was still worse than predicting none. The calculated gaps of GaN and AlN are 3.15 and 5.61 eV, against a measured 3.43 (Liu et al., MRS Proceedings) and 6.02 (Physical Review B 82, 075208, 2010). So these values are this method's, and aren't known to be a real contact's.", "properties": {}}, "notes": ["with one cell, the barrier is that of the arrangement found, and another search could give a different one", "on this polar face the barrier is rough, as the potential's slope in the semiconductor's middle is followed in a straight line to the face", "every interface is clean and at 0 K; the search lets the outer 3 to 4 Å of each crystal mix, which for a reactive metal can take up most or all of the contact, as that may be only 11 Å thick", "the search is short and can miss the lowest arrangement, and the barriers have no image lowering or band bending", "the k-mesh is shifted to leave out the zone's centre, so states at a band's very edge aren't sampled; a negative barrier means that the Fermi level lies in the band, and its size is rough", "VASP supplied the band edges' small steps from the k-mesh to the true extrema, and the spin–orbit shift", "in choosing the cells, any more or less N than a stoichiometric face has was priced at whichever end of the semiconductor's range of chemical potentials favours it least", "the learned potential has no spin; in r²SCAN the moments were set parallel and no other order was tried, though the real crystal may be antiferromagnetic or nonmagnetic", "the search could add or remove outer atoms, so the element that meets the contact needn't be the one that usually ends this face"], "caution": "Some of these results are doubtful; see the notes after them.", "electron_barrier_eV": 2.91, "hole_barrier_eV": 2.69, "hse06_band_gap_eV": 5.61, "interface_energy_J_per_m2": 3.07, "interface_energy_with_no_reservoir_J_per_m2": 3.41, "values_are": "means over the cells", "cells_without_a_result": 0, "barrier_standard_error_eV": 0.27, "barrier_standard_error_is": "from the 0.27 eV by which such a contact's cells usually scatter", "chemical_potentials_against_the_elements_eV": {"Al": -0.54, "N": -2.72, "Fe": -0.54, "Co": -0.27}, "cells": [{"contact_face": "(111)", "contact_strains_percent": [2.7, 2.7], "area_angstrom2": 58.5, "formula": "Al83Co39Fe16N63", "electron_barrier_eV": 2.91, "hole_barrier_eV": 2.69, "interface_energy_J_per_m2": 3.07, "rough_electron_barrier_at_the_opposite_face_eV": 2.28, "k_mesh": [4, 4, 1], "largest_force_eV_per_angstrom": 0.553, "relaxation_settled": false, "thickest_mixed_layer_angstrom": 0.0, "contact_atoms": 75, "contact_atoms_over_3.6_angstrom_from_the_semiconductors": 53, "structure_from_the_learned_potential": {"lattice_angstrom": [[6.212, 5.38, 0.0], [-7.765, 2.69, 0.0], [-4.536, -1.352, 37.379]], "species": ["Co", "Co", "Co", "Co", "Fe", "Fe", "Fe", "Fe", "Co", "Co", "Co", "Co", "Al", "Co", "Al", "Al", "Al", "Co", "Co", "Co", "Co", "Al", "Al", "Al", "Al", "Al", "Al", "Al", "N", "N", "N", "N", "N", "N", "N", "Al", "Al", "Al", "Al", "Al", "Al", "Al", "N", "N", "N", "N", "N", "N", "N", "Al", "Al", "Al", "Al", "Al", "Al", "Al", "N", "N", "N", "N", "N", "N", "N", "Al", "Al", "Al", "Al", "Al", "Al", "Al", "N", "N", "N", "N", "N", "N", "N", "Al", "Al", "Al", "Al", "Al", "Al", "Al", "N", "N", "N", "N", "N", "N", "N", "Al", "Al", "Al", "Al", "Al", "Al", "Al", "N", "N", "N", "N", "N", "N", "N", "Al", "Al", "Al", "Al", "Al", "Al", "Al", "N", "N", "N", "N", "N", "N", "N", "Al", "Al", "Al", "Al", "Al", "Al", "Al", "N", "N", "N", "N", "N", "N", "N", "Al", "Al", "Al", "Al", "Al", "Al", "Al", "N", "N", "N", "N", "N", "N", "N", "Al", "Al", "Al", "Co", "Co", "Co", "Al", "Co", "Co", "Co", "Fe", "Fe", "Fe", "Fe", "Co", "Co", "Co", "Co", "Al", "Al", "Al", "Al", "Co", "Co", "Co", "Co", "Fe", "Fe", "Fe", "Fe", "Co", "Co", "Co", "Co", "Al", "Al", "Al", "Al", "Co", "Co", "Co", "Co", "Fe", "Fe", "Fe", "Fe", "Co", "Co", "Co", "Co", "Al", "Al", "Al", "Al"], "cartesian_positions_angstrom": [[0.929, 5.168, -15.379], [-2.177, 2.486, -15.37], [-5.807, 3.405, -14.815], [-2.59, 6.244, -14.739], [-0.611, 0.708, -14.759], [2.723, 3.088, -14.58], [-4.056, 1.62, -14.08], [-0.974, 4.179, -14.081], [-3.447, 4.003, -13.897], [-0.068, 6.392, -13.496], [0.742, 2.212, -13.216], [3.896, 4.993, -13.165], [1.496, 4.553, -13.024], [-1.473, 7.962, -12.872], [-1.816, 1.96, -12.904], [-5.382, 3.256, -12.512], [-2.15, 5.668, -12.479], [3.188, 2.884, -12.27], [-0.528, 3.83, -11.906], [1.954, 6.605, -11.891], [-3.123, 3.602, -11.644], [1.521, 2.657, -10.427], [3.192, 5.34, -10.364], [-7.767, 2.7, -10.368], [0.0, 5.451, -10.3], [-1.574, 2.62, -10.133], [-3.097, 5.376, -10.055], [-4.675, 2.721, -10.022], [3.071, 3.577, -9.717], [0.001, 3.6, -9.751], [1.588, 6.256, -9.706], [-1.527, 0.845, -9.638], [-6.259, 3.61, -9.644], [-1.535, 6.318, -9.638], [-3.091, 3.576, -9.543], [0.005, 3.594, -7.785], [3.08, 3.589, -7.761], [1.571, 6.256, -7.754], [-1.542, 0.867, -7.734], [-6.247, 3.606, -7.734], [-1.534, 6.302, -7.726], [-3.094, 3.583, -7.653], [1.542, 2.704, -7.182], [3.107, 5.371, -7.178], [0.012, 5.375, -7.196], [-4.675, 2.681, -7.2], [-3.11, 5.398, -7.192], [-1.529, 2.678, -7.184], [-7.762, 2.692, -7.139], [-4.668, 2.685, -5.263], [-3.108, 5.39, -5.26], [-1.539, 2.684, -5.259], [0.004, 5.374, -5.267], [0.002, 0.001, -5.244], [1.552, 2.695, -5.263], [3.106, 5.378, -5.26], [-6.209, 3.591, -4.688], [3.104, 3.587, -4.689], [-3.105, 3.586, -4.712], [-1.549, 6.271, -4.691], [-1.556, 0.896, -4.685], [0.002, 3.587, -4.687], [1.551, 6.274, -4.694], [-6.212, 3.586, -2.781], [3.106, 3.586, -2.781], [-3.106, 3.586, -2.781], [-1.553, 6.276, -2.781], [-1.553, 0.897, -2.781], [0.0, 3.586, -2.781], [1.553, 6.276, -2.781], [-4.659, 2.69, -2.193], [-3.106, 5.38, -2.193], [-1.553, 2.69, -2.193], [0.0, 5.38, -2.193], [0.0, 0.0, -2.193], [1.553, 2.69, -2.193], [3.106, 5.38, -2.193], [-4.659, 2.69, -0.294], [-3.106, 5.38, -0.294], [-1.553, 2.69, -0.294], [0.0, 5.38, -0.294], [0.0, 0.0, -0.294], [1.553, 2.69, -0.294], [3.106, 5.38, -0.294], [-6.212, 3.586, 0.294], [3.106, 3.586, 0.294], [-3.106, 3.586, 0.294], [-1.553, 6.276, 0.294], [-1.553, 0.897, 0.294], [0.0, 3.586, 0.294], [1.553, 6.276, 0.294], [-6.212, 3.586, 2.193], [3.106, 3.586, 2.193], [-3.106, 3.586, 2.193], [-1.553, 6.276, 2.193], [-1.553, 0.897, 2.193], [0.0, 3.586, 2.193], [1.553, 6.276, 2.193], [-4.659, 2.69, 2.781], [-3.106, 5.38, 2.781], [-1.553, 2.69, 2.781], [0.0, 5.38, 2.781], [0.0, 0.0, 2.781], [1.553, 2.69, 2.781], [3.106, 5.38, 2.781], [-4.658, 2.688, 4.681], [-3.104, 5.381, 4.679], [-1.551, 2.684, 4.677], [0.002, 5.379, 4.679], [-0.003, 0.002, 4.676], [1.553, 2.69, 4.677], [3.11, 5.382, 4.677], [-6.217, 3.584, 5.272], [3.104, 3.592, 5.273], [-3.1, 3.585, 5.27], [-1.552, 6.281, 5.274], [-1.553, 0.894, 5.299], [-0.003, 3.582, 5.272], [1.558, 6.272, 5.277], [-0.002, 3.576, 7.162], [1.561, 6.272, 7.17], [-1.554, 6.283, 7.164], [-3.095, 3.586, 7.16], [-6.223, 3.582, 7.163], [3.101, 3.602, 7.166], [-1.551, 0.893, 7.208], [-0.002, 5.372, 7.741], [-3.113, 5.385, 7.74], [1.557, 2.686, 7.754], [-4.658, 2.697, 7.73], [-1.546, 2.691, 7.806], [-1.551, 8.06, 7.821], [3.104, 5.384, 7.825], [-0.002, 5.362, 9.609], [1.585, 2.67, 9.636], [-3.139, 5.381, 9.613], [-4.656, 2.727, 9.599], [-1.523, 2.703, 9.714], [-1.54, 8.032, 9.739], [3.08, 5.402, 9.749], [-1.566, 6.191, 10.255], [1.487, 6.332, 10.214], [0.065, 3.594, 10.258], [-6.2, 3.586, 10.257], [-3.103, 3.589, 10.209], [3.106, 3.591, 10.266], [-1.54, 0.905, 10.322], [-1.83, 5.565, 12.063], [1.029, 6.814, 11.975], [0.591, 3.598, 12.088], [-3.523, 3.87, 12.044], [-5.86, 3.791, 12.186], [3.067, 3.252, 12.181], [-1.434, 0.916, 12.185], [-1.142, 7.494, 13.1], [-1.313, 3.278, 13.458], [2.548, 5.547, 13.275], [4.337, 4.199, 13.698], [-3.381, 2.35, 13.475], [0.543, 1.702, 13.843], [0.093, 5.405, 13.672], [-2.076, 5.242, 14.672], [-5.37, 2.383, 14.53], [1.674, 3.737, 14.454], [-1.671, 1.17, 14.552], [2.418, 5.994, 15.607], [-1.505, 7.615, 15.272], [-0.485, 3.358, 15.65], [-4.523, 4.66, 14.577], [-0.011, 5.824, 15.891], [4.193, 4.06, 16.153], [-3.005, 3.107, 15.686], [1.238, 1.446, 16.187], [-1.892, 4.919, 17.091], [1.867, 3.74, 16.684], [-5.001, 2.278, 17.037], [-1.263, 1.082, 16.71], [2.995, 5.606, 17.922], [-1.194, 7.314, 17.505], [-0.127, 2.906, 17.959], [-4.336, 4.646, 17.245], [0.503, 5.352, 18.092], [4.555, 3.745, 18.624], [-2.673, 2.699, 18.036], [1.506, 1.1, 18.649], [-1.454, 4.47, 19.414], [2.097, 3.499, 18.991], [-4.582, 1.783, 19.392], [-1.026, 0.824, 18.952], [-3.925, 4.182, 19.652], [0.18, 2.598, 20.304], [-0.813, 6.85, 19.692], [3.269, 5.26, 20.271], [0.769, 5.028, 20.438], [5.022, 3.261, 20.963], [-2.296, 2.313, 20.417], [1.912, 0.566, 20.98], [-1.18, 4.014, 21.85], [2.54, 2.967, 21.356], [-4.134, 1.438, 21.798], [-0.583, 0.323, 21.193]]}, "structure_relaxed_in_r2scan": {"lattice_angstrom": [[6.212, 5.38, 0.0], [-7.765, 2.69, 0.0], [-6.037, -0.246, 38.31]], "species": ["Co", "Co", "Co", "Co", "Fe", "Fe", "Fe", "Fe", "Co", "Co", "Co", "Co", "Al", "Co", "Al", "Al", "Al", "Co", "Co", "Co", "Co", "Al", "Al", "Al", "Al", "Al", "Al", "Al", "N", "N", "N", "N", "N", "N", "N", "Al", "Al", "Al", "Al", "Al", "Al", "Al", "N", "N", "N", "N", "N", "N", "N", "Al", "Al", "Al", "Al", "Al", "Al", "Al", "N", "N", "N", "N", "N", "N", "N", "Al", "Al", "Al", "Al", "Al", "Al", "Al", "N", "N", "N", "N", "N", "N", "N", "Al", "Al", "Al", "Al", "Al", "Al", "Al", "N", "N", "N", "N", "N", "N", "N", "Al", "Al", "Al", "Al", "Al", "Al", "Al", "N", "N", "N", "N", "N", "N", "N", "Al", "Al", "Al", "Al", "Al", "Al", "Al", "N", "N", "N", "N", "N", "N", "N", "Al", "Al", "Al", "Al", "Al", "Al", "Al", "N", "N", "N", "N", "N", "N", "N", "Al", "Al", "Al", "Al", "Al", "Al", "Al", "N", "N", "N", "N", "N", "N", "N", "Al", "Al", "Al", "Co", "Co", "Co", "Al", "Co", "Co", "Co", "Fe", "Fe", "Fe", "Fe", "Co", "Co", "Co", "Co", "Al", "Al", "Al", "Al", "Co", "Co", "Co", "Co", "Fe", "Fe", "Fe", "Fe", "Co", "Co", "Co", "Co", "Al", "Al", "Al", "Al", "Co", "Co", "Co", "Co", "Fe", "Fe", "Fe", "Fe", "Co", "Co", "Co", "Co", "Al", "Al", "Al", "Al"], "cartesian_positions_angstrom": [[1.466, 4.71, -15.54], [-1.649, 2.059, -15.543], [-5.544, 3.377, -15.393], [-2.382, 6.066, -15.294], [-0.172, 0.323, -14.898], [3.04, 2.941, -14.783], [-3.933, 1.524, -14.722], [-0.76, 4.201, -14.642], [-3.132, 3.766, -13.989], [0.02, 6.419, -13.668], [0.903, 2.317, -13.451], [4.087, 4.886, -13.048], [1.642, 4.666, -13.165], [-1.436, 8.049, -12.717], [-1.595, 1.924, -13.117], [-5.275, 3.194, -12.934], [-2.057, 5.64, -12.763], [3.19, 2.815, -12.473], [-0.376, 3.786, -12.144], [2.398, 6.805, -12.271], [-3.071, 3.583, -11.75], [1.57, 2.662, -10.384], [3.169, 5.363, -10.382], [-7.774, 2.687, -10.286], [-0.03, 5.421, -10.334], [-1.576, 2.621, -10.205], [-3.124, 5.414, -10.196], [-4.673, 2.701, -10.188], [3.075, 3.611, -9.662], [0.003, 3.58, -9.754], [1.55, 6.249, -9.728], [-1.544, 0.861, -9.619], [-6.23, 3.597, -9.654], [-1.549, 6.29, -9.636], [-3.101, 3.599, -9.598], [0.005, 3.59, -7.8], [3.088, 3.596, -7.763], [1.559, 6.259, -7.789], [-1.552, 0.882, -7.738], [-6.224, 3.595, -7.757], [-1.551, 6.282, -7.744], [-3.104, 3.592, -7.722], [1.542, 2.697, -7.176], [3.099, 5.382, -7.163], [0.004, 5.373, -7.189], [-4.665, 2.677, -7.188], [-3.118, 5.39, -7.167], [-1.54, 2.694, -7.18], [-7.761, 2.689, -7.152], [-4.664, 2.685, -5.275], [-3.109, 5.384, -5.265], [-1.546, 2.691, -5.271], [0.004, 5.378, -5.276], [0.003, -0.001, -5.26], [1.546, 2.693, -5.271], [3.101, 5.38, -5.265], [-6.209, 3.59, -4.683], [3.101, 3.585, -4.683], [-3.107, 3.584, -4.693], [-1.551, 6.272, -4.684], [-1.554, 0.897, -4.684], [-0.002, 3.591, -4.682], [1.551, 6.278, -4.683], [-6.212, 3.586, -2.781], [3.106, 3.586, -2.781], [-3.106, 3.586, -2.781], [-1.553, 6.276, -2.781], [-1.553, 0.897, -2.781], [0.0, 3.586, -2.781], [1.553, 6.276, -2.781], [-4.659, 2.69, -2.193], [-3.106, 5.38, -2.193], [-1.553, 2.69, -2.193], [0.0, 5.38, -2.193], [0.0, 0.0, -2.193], [1.553, 2.69, -2.193], [3.106, 5.38, -2.193], [-4.659, 2.69, -0.294], [-3.106, 5.38, -0.294], [-1.553, 2.69, -0.294], [0.0, 5.38, -0.294], [0.0, 0.0, -0.294], [1.553, 2.69, -0.294], [3.106, 5.38, -0.294], [-6.212, 3.586, 0.294], [3.106, 3.586, 0.294], [-3.106, 3.586, 0.294], [-1.553, 6.276, 0.294], [-1.553, 0.897, 0.294], [0.0, 3.586, 0.294], [1.553, 6.276, 0.294], [-6.212, 3.586, 2.193], [3.106, 3.586, 2.193], [-3.106, 3.586, 2.193], [-1.553, 6.276, 2.193], [-1.553, 0.897, 2.193], [0.0, 3.586, 2.193], [1.553, 6.276, 2.193], [-4.659, 2.69, 2.781], [-3.106, 5.38, 2.781], [-1.553, 2.69, 2.781], [0.0, 5.38, 2.781], [0.0, 0.0, 2.781], [1.553, 2.69, 2.781], [3.106, 5.38, 2.781], [-4.657, 2.686, 4.688], [-3.1, 5.375, 4.687], [-1.549, 2.683, 4.681], [0.005, 5.376, 4.683], [-0.0, -0.001, 4.682], [1.556, 2.689, 4.688], [3.114, 5.378, 4.681], [-6.215, 3.581, 5.266], [3.112, 3.59, 5.267], [-3.096, 3.578, 5.267], [-1.546, 6.277, 5.264], [-1.549, 0.894, 5.291], [-0.002, 3.582, 5.268], [1.564, 6.268, 5.266], [0.005, 3.573, 7.168], [1.568, 6.269, 7.166], [-1.549, 6.275, 7.165], [-3.082, 3.573, 7.17], [-6.218, 3.569, 7.17], [3.113, 3.599, 7.17], [-1.543, 0.89, 7.208], [0.007, 5.373, 7.734], [-3.102, 5.374, 7.721], [1.565, 2.678, 7.717], [-4.647, 2.686, 7.718], [-1.53, 2.68, 7.808], [-1.554, 8.048, 7.807], [3.11, 5.389, 7.806], [0.012, 5.369, 9.615], [1.59, 2.666, 9.601], [-3.121, 5.357, 9.607], [-4.643, 2.709, 9.603], [-1.505, 2.689, 9.747], [-1.55, 8.025, 9.744], [3.091, 5.392, 9.746], [-1.562, 6.183, 10.241], [1.504, 6.327, 10.241], [0.096, 3.599, 10.242], [-6.197, 3.579, 10.176], [-3.095, 3.576, 10.187], [3.118, 3.572, 10.184], [-1.541, 0.885, 10.36], [-1.781, 5.653, 12.072], [1.15, 6.793, 12.065], [0.683, 3.673, 12.064], [-3.39, 3.797, 12.097], [-5.858, 3.717, 12.08], [3.082, 3.206, 12.107], [-1.538, 0.862, 12.264], [-1.136, 7.494, 13.284], [-1.217, 3.274, 13.304], [2.461, 5.342, 13.273], [4.288, 4.048, 13.914], [-3.241, 2.332, 13.882], [0.622, 1.662, 13.893], [0.051, 5.365, 13.902], [-2.211, 4.894, 14.66], [-5.428, 2.177, 14.662], [1.635, 3.638, 14.683], [-1.49, 0.906, 14.719], [2.393, 5.813, 15.632], [-1.489, 7.146, 15.619], [-0.678, 3.148, 15.644], [-4.595, 4.473, 15.276], [0.076, 5.378, 16.326], [3.966, 3.985, 16.304], [-3.066, 2.698, 16.273], [0.892, 1.338, 16.291], [-2.263, 4.897, 17.147], [1.645, 3.575, 17.138], [-5.357, 2.234, 17.14], [-1.467, 0.895, 17.147], [2.421, 5.8, 17.988], [-1.471, 7.151, 17.971], [-0.694, 3.117, 18.003], [-4.582, 4.476, 17.882], [0.091, 5.36, 18.739], [3.963, 4.008, 18.767], [-3.032, 2.682, 18.736], [0.873, 1.328, 18.769], [-2.24, 4.92, 19.583], [1.636, 3.57, 19.596], [-5.349, 2.224, 19.574], [-1.476, 0.889, 19.556], [-4.573, 4.47, 20.348], [-0.691, 3.124, 20.412], [-1.465, 7.165, 20.37], [2.413, 5.818, 20.39], [0.082, 5.371, 21.152], [3.958, 4.02, 21.211], [-3.025, 2.697, 21.181], [0.875, 1.332, 21.241], [-2.244, 4.916, 22.067], [1.634, 3.573, 22.061], [-5.331, 2.224, 22.037], [-1.487, 0.91, 21.945]]}}], "notes_on_the_results": {"notes": ["the relaxation of cell 1 stopped before it had settled, so those values aren't a fully relaxed interface's", "the search could add or remove atoms at the chemical potentials given, as if from a reservoir, and the interface energy includes what that gained; had the two crystals been their only source, with pure elements left over, the same cells would give 3.41 J/m², or less if those elements reacted in turn"]}, "run_times": ["structure search with the learned potential PET-MAD (201 atoms): 1,212 s on 16 vCPUs (AMD EPYC).", "r²SCAN relaxation in our DFT code (201 atoms): 2,680 s on 16 vCPUs (Intel Xeon).", "r²SCAN single point in our DFT code (201 atoms): 23,524 s on 16 vCPUs (Intel Xeon)."]}